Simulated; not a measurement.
{"formula": "Hf4IrCu", "space_group": "P4/mmm", "property": "optical response and colour of a metal", "method": {"name": "r²SCAN", "program": "dft", "known_error": "In our tests on 21 metals, its reflectance near 633 nm missed the measured one by 4 percentage points in the median, but by 19 to 28 in copper, TiN and AuAl₂, and in an earlier test by 38 in VN."}, "notes": ["The spectrum is that of independent particles, without local fields or spin–orbit coupling. The free electrons' damping isn't calculated, but taken as 0.1 eV. The transitions between bands are smeared by 0.1 eV, and their lifetimes, which would smooth peaks and dips, are left out.", "A reflectance is a flat surface's at normal incidence, and the colour is that of its mirror reflection in daylight. They and ε are means over polarisations. The film is free-standing and has that mean ε, and the sunlight is AM1.5G. The sphere is far smaller than the wavelength, and a value for a range is a mean over photon energy.", "The lowest plasmon is taken as the first energy at which ε₁ rises through zero with an ε₂ under 2, or under 5 if that zero is sharp. The strongest peak of energy loss can lie far higher. Over 8 eV ε₁ often grazes zero, so the plasmon can be many eV wide, and another zero could have counted. Its energy hasn't been tested against measurement."], "structure": {"cell": {"a": 3.211, "c": 10.89}, "sites": [["Hf", "2g", 0, 0, 0.3427], ["Hf", "2h", 0.5, 0.5, 0.1541], ["Ir", "1a", 0, 0, 0], ["Cu", "1d", 0.5, 0.5, 0.5]], "relaxed_in": "r²SCAN", "starting_structure": "a calculated one from the Alexandria database"}, "values": {"unscreened_plasma_energy_of_free_electrons_eV": 3.52, "least_unscreened_plasma_energy_over_polarisations_eV": 2.41, "polarisation_of_plasmon_and_onset": "across c", "lowest_plasmon_eV": 16.78, "interband_onset_eV": null, "reflectance_percent": {"450 nm": 50, "550 nm": 51, "633 nm": 51, "650 nm": 51}, "permittivity_at_633_nm": {"ε1": 0.54, "ε2": 17}, "interband_ε2": {"0.5 eV": 66, "0.75 eV": 57, "1 eV": 39, "1.25 eV": 36, "1.5 eV": 27, "2 eV": 17, "3 eV": 16, "5 eV": 11}, "colour_CIELAB": {"L*": 77, "a*": -1, "b*": 1, "C*": 2}, "sunlight_absorbed_by_an_opaque_piece_percent": 42, "daylight_through_a_10_nm_film_percent": 24, "width_of_hyperbolic_range_eV": 0.0, "absorption_of_a_small_sphere_in_water_um2_per_um3": {"400 to 700 nm": 14, "700 to 1350 nm": 5.2}, "mean_interband_ε2_from_800_to_2500_nm": 44}, "ground_state": {"method": "r²SCAN", "program": "dft", "energy_above_hull_meV_per_atom": 58, "magnetic_order": "none"}, "notes_on_the_results": {"notes": ["The free electrons' plasma energy is 3.52 eV (4.0 across c and 2.4 along c). The plasmon is given for light polarised across c, where the crystal conducts best. That polarisation's ε₁ first rises through zero at 1.78 eV, but with an ε₂ of 15 that is too damped to count as a plasmon. The lowest zero that is sharp, or has little loss, is the plasmon at 16.78 eV.", "Up to 8 eV, the mean ε₂ of the transitions between bands has a local peak of 12 at 4.8 eV. For light polarised across c, the ε₂ of the transitions between bands is already over 1 at 0.3 eV, the lowest energy that is looked at, so no onset is given. A clear window, in which it stays under 1 just above the plasmon, is looked for only where the plasmon lies under 5 eV.", "At 633 nm, by axis, ε is 5.1 + 15i across c and −8.6 + 21i along c. Depending on the polarisation, it reflects 45% across c and 63% along c, a contrast of 18 points.", "Between 0.5 and 5 eV, a small sphere of it in water absorbs with its most prominent peak at 3.92 eV, where its cross-section for each volume is 40 μm² per μm³ and ε is 1.1 + 7.1i for the polarisation that absorbs most. The sphere's plasmon needs ε₁ near −3.5 and a small ε₂.", "From 4.67 eV to 5.47 eV, ε₁ is negative for one polarisation and positive for another, and that is the widest of several such stretches. But to count as hyperbolic it has to be larger in size than ε₂ in both, and no such range is 0.05 eV wide. Within that stretch it comes nearest at 5.08 eV, where ε is −2.5 + 11i across c and 1.9 + 11i along c."]}, "run_times": {"this_property": ["r²SCAN single point with independent-particle optics (6 atoms, 512 k-points, 128-point k-mesh for the optics, 130 bands, k·p interpolation between the k-points): 2.2 min on 4 vCPUs (Intel Xeon)."]}}